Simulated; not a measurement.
{"formula": "PuPdSn", "space_group": "P6_3/mmc", "property": "magnetic ground state among collinear orders", "method": {"name": "r²SCAN", "program": "dft", "known_error": "On compounds of Ce, Yb and the actinides in our tests, it told rightly whether a magnet has a net moment or is an antiferromagnet in 29 of 41, and gave moments to 30 of 43 that have no magnetic order."}, "notes": ["The moments are spins alone, and a site's is that within a sphere whose radius is about 0.4 of its atom's shortest bond.", "The values with spin–orbit coupling rest on a further run, with no atom moved and the spins started along c. All the others leave it out. A small change in an actinide's spin doesn't show that the coupling matters little.", "A partly filled 5f shell has several states in r²SCAN, and a calculation can end in one that is up to 0.1 eV per atom above the lowest, with another gap and another ranking of the magnetic orders. In our tests, r²SCAN's volumes for metals with moments on plutonium ran from 6% too small to 10% too large.", "The moments on plutonium are the spins alone, without the orbital moment, which opposes the spin and is usually as large or larger. The real moments on plutonium, and their order, may be quite different, and in many such metals they vanish. With five 5f electrons plutonium's real moment is about 1 μB at most, and with six it is zero, so a larger spin here doesn't mean a larger real moment.", "DFT can miss strong correlation in the 5f bands of plutonium, so the real states at the Fermi level may be quite different.", "r²SCAN can give a metal moments that are too large, or that the real one lacks, and can choose the wrong order."], "caution": "Some of these results are doubtful; see the notes after them.", "structure": {"cell": {"a": 4.941, "c": 6.076}, "sites": [["Pu", "2a", 0, 0, 0], ["Pd", "2c", "1/3", "2/3", 0.25], ["Sn", "2d", "1/3", "2/3", 0.75]], "relaxed_in": "r²SCAN", "starting_structure": "a calculated one from the Open Quantum Materials Database"}, "values": {"magnetic_order": "antiferromagnetic", "kind_of_order_is_decided_in_this_method": false, "net_moment_μB_per_formula_unit": 0.0, "site_moments_μB": {"Pu": [5.1, -5.1]}, "with_spin_orbit": {"sizes_of_spin_moments_μB": {"Pu": 4.86}}, "without_it_on_the_same_k_points": {"sizes_of_spin_moments_μB": {"Pu": 5.08}}, "list_of_orders": [{"order": "parallel spins", "energy_meV_per_magnetic_atom": 0}, {"order": "the ground state's order (spins opposed in none of the Pu–Pu pairs at 3.00 Å and 2/3 at 4.95 Å)", "energy_meV_per_magnetic_atom": 8.5}, {"order": "spins opposed in all of the Pu–Pu pairs at 3.00 Å and 2/3 at 4.95 Å", "energy_meV_per_magnetic_atom": 166}, {"order": "spins opposed in half of the Pu–Pu pairs at 3.00 Å and 2/3 at 4.95 Å", "energy_meV_per_magnetic_atom": 188}]}, "ground_state": {"method": "r²SCAN", "program": "dft", "energy_above_hull_meV_per_atom": 40}, "notes_on_the_results": {"notes": ["By their coarse meshes of k-points, the list's energies can be several meV off.", "The crystal lies 40 meV per atom above another structure of this formula, one built by analogy with a form of CePdSn, in space group Pnma.", "The magnetic order is undecided, since the lowest states are too close to rank with confidence. One of them has a net moment of 5.4 μB per formula unit, and the values are for another. Spins are parallel out to 3.04 Å, and opposed in 2/3 of the Pu–Pu pairs at 4.94 Å and in 2/3 at 5.80 Å. The spins form alternating (100) layers, 4.3 Å apart.", "This is the lowest state found from six collinear starts. The list's distances and energies, per Pu, are from rougher runs with fewer k-points, on the structure relaxed from parallel spins. With the two compared states relaxed and with the full k-points, this state lies 1.1 meV per Pu below parallel spins. The list leaves out further states, from +213 up.", "In its magnetic order, a distortion strains the crystal by up to 0.6%, which is averaged out in the structure that is given."]}}